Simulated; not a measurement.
{"formula": "CoFe2O4", "space_group": "Fd-3m", "property": "band gap and magnetic moments under pressure", "method": {"name": "r²SCAN+U (U = 2.3 eV on Co and 2.5 eV on Fe), from cells of slightly less and more volume with the shape and atoms relaxed, at 0 K", "program": "dft", "known_error": "In our tests of r²SCAN on nine mostly stiff crystals without moments, the gap's dE/d ln V was on average 1.0 eV from the measured one and its dE/dP 7 meV per GPa, though a soft crystal's error per GPa can be many times that, and those tests say nothing of a magnet's slopes."}, "notes": ["The remaining notes are on the crystal's structure and ground state.", "In our tests on oxides, the gap in r²SCAN with a U missed measured ones by 0.5 eV on average, and was about as often too wide as too narrow.", "r²SCAN+U can choose the wrong magnetic order, or give one to a crystal that really has none."], "caution": "The crystal's structure or ground state is in some doubt; see the notes after the results.", "values": {"gap_slope_with_pressure_meV_per_GPa": -21.5, "gap_slope_with_log_volume_eV": 3.94, "least_direct_gap_slope_with_log_volume_eV": 2.14, "log_moment_slope_with_log_volume": 0.12, "hydrostatic_bulk_modulus_GPa": 183}, "measured": ["Measured: bulk modulus 179.4 GPa (inverse spinel, 298 K, reciprocal of compressibility).", "Measured: bulk modulus 185.7 GPa (single crystal, from measured single-crystal elastic constants).", "Measured: bulk modulus 185.7 GPa."], "structure": {"origin_choice": 2, "cell": {"a": 8.453}, "sites": [["Co", "8a", 0.125, 0.125, 0.125], ["Fe", "16d", 0.5, 0.5, 0.5], ["O", "32e", 0.2598, 0.2598, 0.2598]], "relaxed_in": "r²SCAN+U (U = 2.3 eV on Co and 2.5 eV on Fe)", "starting_structure": "a calculated one from the Materials Project"}, "ground_state": {"method": "r²SCAN+U", "program": "dft", "energy_above_hull_meV_per_atom": 11, "band_gap_eV": 0.94, "magnetic_order": "ferrimagnetic"}, "notes_on_the_results": {"notes": ["With 2% less and more volume (steps of 0.02 in ln V), and the shape and atoms relaxed, in the same magnetic order, the pressure changes by +3.82 and −3.51 GPa, which is a bulk modulus of 183 GPa.", "The r²SCAN+U gap changes by −80 meV when squeezed and by +77 meV when stretched, so dE/d ln V is 3.94 eV and dE/dP is −21.5 meV per GPa.", "The least direct gap changes by −45 meV when squeezed and by +40 meV when stretched, so its dE/d ln V is 2.14 eV and its dE/dP is −11.7 meV per GPa.", "The integral of the spin density's size, which is 1.77 μB per atom, changes by −0.26% when squeezed and by +0.24% when stretched, so d ln m/d ln V is 0.12. The net moment doesn't change.", "The remaining notes are on the crystal's structure and ground state.", "The crystal lies 11 meV per atom above another structure of this formula, one from the Materials Project in space group Imma."]}, "run_times": {"this_property": ["r²SCAN+U relaxation in a fixed cell, 3 runs (14 atoms, 7×7×7 k-mesh, spin-polarised): from 10 s (1 step) to 15 s (3 steps) on 16 vCPUs (AMD EPYC), summing to 37 s.", "r²SCAN+U single point with band energies, 3 runs (14 atoms, 7×7×7 k-mesh, bands at 23 k-points, spin-polarised): 17 to 19 s each on 4 vCPUs (AMD EPYC), summing to 53 s.", "Together these used 13 vCPU-minutes."]}}